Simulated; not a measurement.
{"formula": "Hf2Ru3Sb2", "space_group": "R3m", "property": "lattice thermal conductivity", "of": {"temperature_K": 600}, "method": {"name": "the phonons' Boltzmann equation with three-phonon, four-phonon and isotope scattering, and wave-like tunnelling between branches, on forces from r²SCAN", "program": "The DFT code, phono3py 4.13 and FourPhonon 1.3, with our own scripts for the force constants", "known_error": "In our test of r²SCAN near 300 K on 44 crystals that are bonded in three dimensions, it lay typically 13% above single crystals' measured values and 50% above polycrystals', and one in ten was off by a factor of 2."}, "notes": ["The crystal is taken as perfectly ordered, and any mixing of its elements on one kind of site, as in a solid solution, would usually lower the conductivity, and greatly if their masses differ widely.", "The conductivity is a mean over directions, for the perfect lattice as it is at 0 K, whether or not that survives to this temperature.", "The force constants were fitted to the forces in 178 randomly displaced supercells, with Born charges found by perturbation theory with r²SCAN.", "The strongest bonds set the cubic forces' share, which says little of a loosely held atom.", "The carriers' medians are weighted by the heat that each mode carries, and that of the free path needn't be the product of the other two. These medians follow whichever modes still carry the heat, so more scattering can raise them.", "Branches are counted from the lowest at each wavevector.", "The phonons' mesh has 1,521 wavevectors, and a listed mode's share of the heat is that of all its equivalent wavevectors together. The modes nearest Γ also stand for the longer waves that the mesh misses, so their shares, and those of the lowest frequencies, depend on the mesh.", "Tunnelling between branches is in the conductivity, and is left out of the shares of the heat and of the medians.", "An element's sites are numbered in the order in which the structure lists them.", "Wavevectors q are in the reciprocal axes of the conventional cell.", "The values leave out spin–orbit coupling."], "caution": "The crystal's structure or ground state is in some doubt; see the notes after the results.", "structure": {"cell": {"a": 4.481, "c": 21.853}, "sites": [["Hf", "3a", 0, 0, 0], ["Hf", "3a", 0, 0, 0.4928], ["Ru", "3a", 0, 0, 0.1245], ["Ru", "3a", 0, 0, 0.6189], ["Ru", "3a", 0, 0, 0.8731], ["Sb", "3a", 0, 0, 0.2517], ["Sb", "3a", 0, 0, 0.7433]], "relaxed_in": "r²SCAN", "starting_structure": "a calculated one from the Open Quantum Materials Database"}, "values": {"conductivity_W_per_m_K": 5.0, "conductivity_by_axis_W_per_m_K": {"a": 5.2, "b": 5.2, "c": 4.6}, "isotopically_pure_conductivity_W_per_m_K": 5.1, "conductivity_in_100_nm_grains_W_per_m_K": 3.8, "conductivity_by_axis_within_one_100_nm_grain_W_per_m_K": {"a": 4.0, "b": 4.0, "c": 3.4}, "frequency_below_which_heat_is_carried_in_100_nm_grains_cm-1": {"50%": 84, "90%": 170}, "percent_of_heat_by_the_lowest_three_branches_in_100_nm_grains": 60, "lattice_thermal_diffusivity_mm2_per_s": 2.2, "isochoric_heat_capacity_MJ_per_m3_K": 2.26, "heat_carriers": {"median_free_path_nm": 20, "median_speed_km_per_s": 2.6, "median_lifetime_ps": 7.4, "percent_of_heat_capacity_that_carries_half_the_heat": 1.9}, "frequency_below_which_heat_is_carried_cm-1": {"50%": 72, "90%": 161}, "percent_of_heat_by_frequency_cm-1": {"0 to 20": 6, "20 to 40": 17, "40 to 60": 16, "60 to 80": 17, "80 to 100": 16, "100 to 120": 8, "120 to 140": 5, "140 to 160": 5, "160 to 180": 5, "180 to 200": 3, "over 200": 3}, "percent_of_heat_by_branch": {"1": 19, "2": 24, "3": 25, "4": 5, "5": 7, "6": 3, "7 to 21": 17}, "modes_that_carry_the_most_heat": [{"branch": 3, "at": "q = (1/13, 0, 0)", "equivalent_wavevectors": 6, "frequency_cm-1": 34, "speed_km_per_s": 5.1, "lifetime_ps": 30, "percent_of_heat": 4.1}, {"branch": 2, "at": "q = (1/13, 0, 0)", "equivalent_wavevectors": 6, "frequency_cm-1": 19, "speed_km_per_s": 2.8, "lifetime_ps": 60, "percent_of_heat": 2.5}, {"branch": 3, "at": "q = (1/13, 0, 1/3)", "equivalent_wavevectors": 6, "frequency_cm-1": 43, "speed_km_per_s": 5.0, "lifetime_ps": 24, "percent_of_heat": 2.5}, {"branch": 3, "at": "q = (0, 1/13, 1/3)", "equivalent_wavevectors": 6, "frequency_cm-1": 42, "speed_km_per_s": 4.9, "lifetime_ps": 20, "percent_of_heat": 2.0}, {"branch": 1, "at": "q = (1/13, 0, 0)", "equivalent_wavevectors": 6, "frequency_cm-1": 18, "speed_km_per_s": 2.8, "lifetime_ps": 50, "percent_of_heat": 1.9}, {"branch": 3, "at": "q = (1/13, 1/13, 1/3)", "equivalent_wavevectors": 12, "frequency_cm-1": 63, "speed_km_per_s": 4.8, "lifetime_ps": 11, "percent_of_heat": 1.7}, {"branch": 3, "at": "q = (0, 0, 1/3)", "equivalent_wavevectors": 2, "frequency_cm-1": 26, "speed_km_per_s": 5.0, "lifetime_ps": 45, "percent_of_heat": 1.5}, {"branch": 2, "at": "q = (0, 1/13, 1/3)", "equivalent_wavevectors": 6, "frequency_cm-1": 24, "speed_km_per_s": 2.8, "lifetime_ps": 41, "percent_of_heat": 1.4}], "heat_capacity_weighted_anharmonic_linewidth_percent_of_frequency": 1.0, "cubic_forces_at_classical_thermal_displacements_percent_of_harmonic": 17, "four_phonon_percent_of_heat_carrying_phonons_scattering": 6, "tunnelling_percent_of_conductivity": 3}, "ground_state": {"method": "r²SCAN", "program": "dft", "energy_above_hull_meV_per_atom": 0, "magnetic_order": "none"}, "notes_on_the_results": {"notes": ["The conductivity would be 8% higher without four-phonon scattering, and 1% lower in the relaxation-time approximation.", "Our own correction for the longest sound waves, which phono3py's mesh samples poorly, gives 9% of the conductivity.", "The grains' walls are taken to scatter every phonon. The conductivity in grains includes 0.18 W/(m K) of tunnelling, which was calculated again with the walls' scattering added to the modes' widths. The values by axis within one grain include tunnelling.", "Tunnelling isn't calculated again for the mean values without four-phonon scattering and with one isotope of each element, but is held at 0.17 W/(m K).", "By the fitted force constants, the lowest optical mode at Γ is 108 cm⁻¹, moving the atoms mostly perpendicular to c, with 66% of its kinetic energy on Hf (34% on Hf1 and 32% on Hf2), 24% on Ru (12% on Ru1 and 11% on Ru2) and 10% on Sb; and the lowest mode of the waves that double the cell, at q = (0, 0, 3/2), is 56 cm⁻¹, moving the atoms mostly perpendicular to c, with 43% of its kinetic energy on Ru (18% on Ru3 and 13% on Ru1), 36% on Hf (30% on Hf2) and 21% on Sb (17% on Sb1). A mode can be low because its atoms are heavy, so these shares needn't show which atom is held most loosely.", "A separate calculation of its harmonic spectrum, by frozen waves, found no imaginary mode at its own wavevectors.", "The remaining notes are on the crystal's structure and ground state.", "Without spin–orbit coupling, a narrow gap in r²SCAN of a compound of Sb, Te, Hg or Tl can be too wide as well as too narrow."]}, "run_times": {"this_property": ["Drawing of randomly displaced supercells: 1 s on 4 vCPUs (AMD EPYC).", "r²SCAN single point, 156 runs: from 16 s (21 atoms, 16 k-points) to 49 s (35 atoms, 12 k-points) on 4 vCPUs (AMD EPYC), summing to 86 min.", "r²SCAN single point, 26 runs: from 15 s (35 atoms, 16 k-points) to 26 s (35 atoms, 3×3×3 k-mesh) on 16 vCPUs (AMD EPYC), summing to 7.7 min.", "r²SCAN DFPT permittivity and Born charges with their ground state (7 atoms, 196 k-points, further k-points of its own for the field's response): 45 s on 16 vCPUs (AMD EPYC).", "phono3py and FourPhonon, phonon Boltzmann transport with three-phonon scattering and randomly sampled four-phonon processes, after a fit of force constants to given forces (7 atoms, 1,521 three-phonon q-points): 9.2 min on 16 vCPUs (AMD EPYC).", "Together these used 10 vCPU-hours."]}}